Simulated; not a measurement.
{"formula": "Cs3K(NO3)2", "space_group": "P-3m1", "property": "magnetic ground state among collinear orders", "method": {"name": "r²SCAN", "program": "our DFT code", "known_error": "On insulators without a U in our tests, it told rightly whether a magnet has a net moment or is an antiferromagnet in 124 of 135, missed measured ordered moments by 0.4 μB on average, and gave an order to 9 of 22 that really have none. Its competing phases and elements may have used any of our builds. Put on one zero, their energies agreed within 0.13 meV per atom in nine of ten, but about one magnetic run in fifty ended in another state."}, "notes": ["The moments are spins alone, and a site's is that within a sphere whose radius is about 0.4 of its atom's shortest bond."], "caution": "Some of these results are doubtful; see the notes after them.", "structure": {"cell": {"a": 6.132, "c": 7.492}, "sites": [["Cs", "1a", 0, 0, 0], ["Cs", "2d", "1/3", "2/3", 0.318], ["K", "1b", 0, 0, 0.5], ["N", "2d", "1/3", "2/3", 0.7501], ["O", "6i", 0.2104, 0.7896, 0.7124]], "relaxed_in": "r²SCAN", "starting_structure": "a calculated one from the Alexandria database"}, "values": {"magnetic_order": "antiferromagnetic", "kind_of_order_is_decided_in_this_method": true, "net_moment_μB_per_formula_unit": 0.0, "site_moments_μB": {"N": [0.27, -0.27], "O": [0.1, -0.1]}, "list_of_orders": [{"order": "the ground state's order (spins opposed in half of the N–N pairs at 5.15 Å and none at 6.13 Å)", "energy_meV_per_magnetic_atom": -4.5}, {"order": "spins opposed in all of the N–N pairs at 5.15 Å and none at 6.13 Å", "energy_meV_per_magnetic_atom": -4.2}, {"order": "spins opposed in half of the N–N pairs at 5.15 Å and 2/3 at 6.13 Å", "energy_meV_per_magnetic_atom": -2.7}, {"order": "spins opposed in 2/3 of the N–N pairs at 5.15 Å and 2/3 at 6.13 Å", "energy_meV_per_magnetic_atom": -2.3}, {"order": "parallel spins", "energy_meV_per_magnetic_atom": 0}]}, "ground_state": {"method": "r²SCAN", "program": "our DFT code", "energy_above_hull_meV_per_atom": 29}, "repeats": [{"of": "relaxation and ground state", "report": ["VASP relaxed Cs₃K(NO₃)₂ again in r²SCAN, from our DFT code's structure but with its own starting spins, with VASP's own PAW files and energies of the elements. Our DFT code's values are in brackets.", "It has space group P-3m1, with a = 6.131 Å (6.132 Å), c = 7.498 Å (7.492 Å), and no atom shifted by more than 0.002 Å within the cell.", "Formation energy: −1.048 eV per atom (−1.048).", "Volume: 20.34 Å³ per atom (20.33).", "Gap: 1.26 eV (1.77).", "Net moment: 2.00 μB per formula unit (0.00).", "Largest site moment: 0.28 μB (0.27).", "Magnetism: undecided, since the lowest states are too close to rank with confidence. One has opposed spins and no net moment, and the results here are for another, which is ferromagnetic, with a net moment of 2.00 μB per formula unit (μ₀M = 0.096 T). The moments within atomic spheres, whose radii are about 0.4 of each atom's shortest bond and so grow with it, are N 0.28, O 0.11 μB.", "No state is clearly lower than this one, of those found from nine collinear starts. On the structure relaxed from parallel spins, rougher runs with fewer k-points give the states these energies in meV per N, by the share of N–N pairs that are opposed: half at 5.16 Å and 2/3 at 6.13 Å, −10.4; 2/3 at 5.16 Å and 2/3 at 6.13 Å, −8.6; 1/3 at 5.16 Å and 2/3 at 6.13 Å, −8.2; half at 5.16 Å and none at 6.13 Å, −4.9; all at 5.16 Å and none at 6.13 Å, −4.2; parallel, 0. With the full k-points, and relaxed only where that promised a gain, the best other state lies 2.8 meV per N lower. That is within these runs' error, and here parallel spins are shown. Most of the moment lies outside the spheres of the atoms that count as magnetic, so these energies aren't couplings between those atoms' spins, and aren't counted as such. The gap depends on the order: in r²SCAN and on the same k-points, the other state, with opposed spins and no net moment, has a gap that is 0.35 eV wider. The list leaves out the state without moments, which lies at +386.", "The rougher runs and the final ones disagree by far more than their k-points explain, so they probably reached different fillings of the orbitals. So the differences from parallel spins in the list aren't couplings of the spins and aren't counted as such, and the order is in doubt."], "run_times": {"this_calculation": ["VASP, r²SCAN single point, 10 runs: from 1.7 min (12 atoms, 36 k-points, light settings) to 16 min (24 atoms, 24 k-points, spin-polarised, light settings) on 4 vCPUs (AMD EPYC), summing to 83 min.", "VASP, r²SCAN single point, 5 runs (spin-polarised): from 4.3 min (24 atoms, 24 k-points, light settings) to 26 min (24 atoms, 72 k-points) on 16 vCPUs, summing to 68 min.", "The learned potential PET-OMat, finite-difference Hessian to precondition DFT's relaxation (12 atoms): 13 s on 4 vCPUs (AMD EPYC).", "VASP, r²SCAN relaxation (12 atoms, 18 k-points, spin-polarised, 3 steps): 2.5 min on 16 vCPUs (Intel Xeon).", "VASP, r²SCAN single point with band energies (12 atoms, 144 k-points, bands at 45 k-points, spin-polarised): 6.8 min on 16 vCPUs (AMD EPYC).", "Together these used 26 vCPU-hours."]}}], "notes_on_the_results": {"notes": ["By their coarse meshes of k-points, the list's energies can be several meV off.", "Spins are opposed in half of the N–N pairs at 5.15 Å and in none at 6.13 Å. The spins form (001) layers 3.7 Å apart, two up and two down.", "This is the lowest state found from nine collinear starts. The list's distances and energies, per N, are from rougher runs with fewer k-points, on the structure relaxed from parallel spins. With the full k-points, and relaxed only where that promised a gain, this state lies 4.5 meV per N below parallel spins. Relaxing this order promised next to no gain, so its structure is the one to which the parallel start relaxed. The list leaves out further states, from −1.8 up.", "Where a spin is spread over several atoms, as here, the gap in r²SCAN was typically about half of HSE06's in our tests."]}}